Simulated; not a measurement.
{"material": "amorphous Sn₇₀Ga₃₀ oxide", "family": "amorphous oxide semiconductors", "design": {"base": "Sn", "second": "Ga", "second_percent": 30, "third": null, "third_percent": 0, "fourth": null, "fourth_percent": 0}, "nominal_atomic_percent": {"Ga": 10.53, "O": 64.91, "Sn": 24.56}, "method": "One cell of this glass, which learned potentials quenched from the melt and DFT then relaxed. One cell's values scatter about the glass's. Springs kept the hot anions from pairing. So fast a quench leaves more disorder than a real glass has, and the composition may really crystallise or unmix. VASP then calculated the cells in r²SCAN+rVV10 at one k-point, without spin. A cell counts as relaxed if no force is over 0.15 eV/Å. A learned potential proposes how the ions follow a strain or a field, and directions in which it slides are pinned. That can leave one cell's modulus a fifth too high. The moduli are Voigt's averages, an upper bound. Neighbours are counted within 1.32 times the cation's usual distance to its three nearest anions, and their means are over the cations. The mean bond length averages each kind of bond's median. The formation energy is from the elements' crystals and molecules, whose runs had their own cutoff and k-meshes, with no correction. The electrons' responses are plain r²SCAN's. ε∞ is from our DFT code, by perturbation theory on a 3×3×3 mesh, with the cells as VASP had relaxed them. The ions' part of κ is VASP's, with Born charges from a finite field at one k-point. The spectrum is VASP's, of independent electrons on a 3×3×3 mesh, with the empty bands raised by HSE06's shift. Tauc's line is fitted where α is 30,000 to 200,000 per cm, and no gap is given where it ends well below the cells' lowest transitions. The index is at 633 nm, from our DFT code's ε∞, with that spectrum's dispersion.", "check_against_measurements": {"summary": "Against measurements on dense films and bulk glasses of oxides and oxynitrides, this method's mean error, and its root-mean-square error in a change, were: density 1% low and 5% (45 cases); Young's modulus 18% low and 21% (29 cases); index 1% high and 3% (34 cases); dielectric constant κ 3% low and 37% (76 cases); Tauc gap 13% low and 23% (31 cases, and 1 with no value). Over amorphous materials of all sorts, they were 1% high and 2% for 50 bond lengths, and 1% high and 13% for 53 coordination numbers. No formation energy or thermal conductivity was compared. Those cases had ε∞ from VASP's finite field at one k-point, so the index and κ with our DFT code's ε∞ haven't been compared with measurements.", "properties": {"density": {"bar": "met", "least_change_taken_as_resolved": "12%"}, "Young's modulus": {"bar": "missed, with an error in a change of 21% (23% among films), against a bar of 11% and 64% for predicting no change", "least_change_taken_as_resolved": "26%"}, "refractive index": {"bar": "missed, with an error in a change of 4.1% among films, against a bar of 3.5% and 19% for predicting no change", "least_change_taken_as_resolved": "7%"}, "dielectric constant κ": {"bar": "missed, with an error in a change of 37% (45% among films), against a bar of 15% and 90% for predicting no change", "least_change_taken_as_resolved": "57%"}, "mean bond length": {"bar": "missed, with an error in a change of 2.7% among films, against a bar of 2% and 22% for predicting no change", "least_change_taken_as_resolved": "4%"}, "mean coordination number": {"bar": "missed, with an error in a change of 13% (15% among films), against a bar of 10% and 69% for predicting no change", "least_change_taken_as_resolved": "17%"}}}, "atoms_in_the_cell": {"Ga": 10, "O": 63, "Sn": 24}, "density_g_per_cm3": 6.175, "youngs_modulus_gpa": 109.76, "mean_coordination": 5.559, "mean_bond_length_angstrom": 2.021, "formation_energy_ev_per_atom": -1.792, "static_dielectric_constant": 14.378, "refractive_index": 2.066, "bulk_modulus_gpa": 102.926, "shear_modulus_gpa": 41.504, "electronic_dielectric_constant": 4.084, "hse06_gap_between_levels_at_gamma_ev": 2.535, "failures": [], "structure_from_the_learned_potential": {"cubic_cell_side_angstrom": 10.734, "positions_angstrom": {"Ga": [[6.66, 0.868, 10.436], [7.055, 7.183, 5.073], [8.705, 3.922, 0.903], [5.024, 2.123, 6.14], [0.668, 9.88, 1.904], [7.194, 9.003, 8.611], [3.436, 10.245, 3.853], [6.883, 2.318, 3.524], [3.99, 3.871, 3.673], [4.57, 3.047, 8.931]], "O": [[8.481, 2.414, 10.629], [1.962, 4.989, 0.213], [4.482, 1.465, 7.858], [8.365, 8.287, 2.327], [0.797, 2.511, 6.729], [10.376, 2.191, 4.383], [0.29, 4.16, 8.8], [10.535, 3.846, 1.717], [2.032, 0.304, 8.575], [9.634, 6.243, 7.441], [7.598, 8.837, 6.807], [3.332, 7.511, 1.394], [8.794, 7.701, 4.965], [3.483, 2.664, 0.539], [7.401, 4.98, 8.56], [1.513, 5.536, 6.927], [7.604, 0.514, 3.731], [9.508, 10.574, 6.032], [5.123, 10.448, 10.334], [0.732, 4.387, 4.878], [3.017, 9.082, 9.857], [3.571, 2.978, 5.296], [6.88, 1.036, 6.536], [8.784, 2.992, 7.3], [6.366, 3.116, 5.106], [0.44, 7.416, 5.217], [5.839, 7.968, 1.618], [7.674, 0.02, 0.969], [2.471, 10.178, 2.002], [0.751, 8.868, 7.368], [5.3, 2.743, 2.712], [7.583, 0.07, 8.99], [9.109, 8.394, 8.83], [5.273, 9.345, 7.67], [10.628, 9.488, 3.637], [4.23, 5.081, 2.192], [5.853, 2.454, 10.21], [6.699, 7.375, 9.356], [6.318, 8.803, 4.396], [1.137, 7.109, 9.791], [2.286, 3.149, 3.098], [6.382, 6.27, 3.57], [1.225, 6.219, 3.038], [6.927, 4.743, 1.086], [4.953, 10.32, 2.459], [6.436, 6.106, 6.421], [3.676, 6.509, 8.178], [3.752, 5.643, 4.575], [8.29, 3.145, 2.723], [1.958, 0.415, 4.5], [4.685, 0.396, 5.165], [2.764, 3.43, 8.65], [8.936, 4.645, 5.415], [0.811, 1.98, 10.674], [0.155, 10.009, 0.022], [10.288, 0.693, 2.077], [0.201, 8.051, 1.587], [5.429, 3.786, 7.394], [10.149, 0.97, 8.789], [9.121, 5.84, 2.936], [8.992, 5.879, 0.309], [3.507, 8.364, 4.134], [4.754, 4.764, 9.887]], "Sn": [[8.664, 1.014, 7.458], [2.12, 5.401, 8.858], [4.473, 6.949, 3.072], [9.65, 0.396, 4.063], [9.737, 0.931, 0.143], [1.527, 6.7, 1.076], [1.16, 2.168, 8.678], [1.68, 2.299, 4.909], [8.656, 6.435, 9.18], [10.482, 4.387, 6.841], [6.143, 10.027, 5.951], [9.757, 8.241, 6.671], [1.907, 6.145, 5.036], [3.982, 9.375, 0.925], [1.047, 9.135, 9.238], [5.528, 5.916, 8.398], [10.162, 7.515, 3.429], [3.953, 10.462, 8.648], [5.126, 3.78, 0.905], [7.288, 4.196, 6.584], [1.711, 3.226, 1.193], [7.491, 6.529, 1.82], [6.868, 9.652, 2.508], [9.837, 4.059, 3.642]]}}, "structure_relaxed_by_dft": {"cubic_cell_side_angstrom": 10.699, "positions_angstrom": {"Ga": [[6.627, 0.872, 10.399], [7.04, 7.141, 5.051], [8.689, 3.913, 0.887], [5.016, 2.104, 6.138], [0.659, 9.844, 1.891], [7.193, 8.973, 8.609], [3.389, 10.19, 3.863], [6.871, 2.31, 3.514], [3.989, 3.845, 3.675], [4.541, 3.034, 8.912]], "O": [[8.453, 2.41, 10.569], [1.974, 4.962, 0.202], [4.475, 1.434, 7.854], [8.342, 8.267, 2.304], [0.783, 2.515, 6.711], [10.33, 2.198, 4.382], [0.266, 4.175, 8.777], [10.518, 3.857, 1.706], [2.004, 0.305, 8.54], [9.609, 6.257, 7.391], [7.576, 8.791, 6.798], [3.31, 7.487, 1.385], [8.766, 7.7, 4.93], [3.476, 2.637, 0.516], [7.406, 4.98, 8.542], [1.531, 5.544, 6.901], [7.587, 0.5, 3.725], [9.486, 10.519, 6.014], [5.088, 10.408, 10.289], [0.747, 4.393, 4.86], [2.965, 9.037, 9.837], [3.554, 2.956, 5.303], [6.854, 1.015, 6.494], [8.752, 2.982, 7.267], [6.347, 3.117, 5.091], [0.441, 7.394, 5.19], [5.816, 7.932, 1.592], [7.651, 0.015, 0.962], [2.459, 10.154, 2.0], [0.794, 8.833, 7.307], [5.285, 2.728, 2.694], [7.553, 0.078, 8.955], [9.139, 8.395, 8.817], [5.231, 9.273, 7.645], [10.604, 9.452, 3.628], [4.182, 5.064, 2.172], [5.844, 2.468, 10.181], [6.716, 7.353, 9.374], [6.27, 8.752, 4.375], [1.096, 7.069, 9.746], [2.282, 3.106, 3.091], [6.369, 6.227, 3.542], [1.243, 6.188, 3.023], [6.907, 4.734, 1.059], [4.927, 10.276, 2.462], [6.403, 6.1, 6.418], [3.679, 6.533, 8.167], [3.769, 5.611, 4.577], [8.275, 3.141, 2.707], [1.908, 0.401, 4.52], [4.641, 0.367, 5.158], [2.744, 3.428, 8.605], [8.9, 4.652, 5.394], [0.795, 1.97, 10.64], [0.131, 9.966, 0.023], [10.255, 0.714, 2.077], [0.186, 8.008, 1.565], [5.416, 3.77, 7.383], [10.11, 0.948, 8.757], [9.088, 5.83, 2.928], [9.003, 5.862, 0.314], [3.446, 8.29, 4.134], [4.727, 4.775, 9.862]], "Sn": [[8.636, 1.012, 7.425], [2.127, 5.402, 8.825], [4.462, 6.915, 3.057], [9.635, 0.397, 4.051], [9.69, 0.92, 0.144], [1.516, 6.661, 1.067], [1.143, 2.167, 8.652], [1.67, 2.295, 4.904], [8.683, 6.423, 9.153], [10.458, 4.403, 6.809], [6.105, 9.964, 5.94], [9.745, 8.239, 6.624], [1.935, 6.163, 5.014], [3.959, 9.347, 0.92], [0.99, 9.09, 9.193], [5.526, 5.917, 8.39], [10.132, 7.495, 3.408], [3.907, 10.394, 8.607], [5.104, 3.777, 0.903], [7.265, 4.196, 6.575], [1.711, 3.205, 1.186], [7.471, 6.512, 1.793], [6.844, 9.616, 2.501], [9.818, 4.063, 3.629]]}}, "run_times": ["r²SCAN response to a field in our DFT code, 4 runs (97 atoms): 25 to 31 s each on one H100."]}